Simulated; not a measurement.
{"formula": "CuSeO3", "space_group": "Pnma", "property": "infrared spectrum", "method": {"name": "r²SCAN, from the harmonic vibrations at Γ and the Born charges, with those charges from Berry phases, and with the electronic permittivity in HSE06", "program": "dft", "known_error": "In our tests of r²SCAN on 200 measured infrared and Raman lines of 41 crystals, half of the frequencies were within 1.6% and nine in ten within 7%, soft ones worst, but no intensity was compared with a measurement; none of those tests was on a magnet."}, "notes": ["In our tests HSE06's electronic permittivity was 5% below the measured one in MnO, and 7 to 25% below PBEsol+U's in four oxides.", "By symmetry, the optical modes are 7Ag + 5B1g + 7B2g + 5B3g, seen in Raman spectra alone; 9B1u + 7B2u + 9B3u, seen in infrared spectra alone; and 8Au, seen in neither.", "Only a few kinds of bond are examined in naming a mode's motion, so it may also stretch others.", "The lines are at their harmonic, transverse frequencies. Stability away from Γ wasn't calculated. Intensities are areas, averaged over directions and for a mole of the formula as it's written. A relative one has the largest as 100, and is null where symmetry forbids the line. Brackets give the direction of the field that is absorbed. Only the main shares of the kinetic energy are given.", "The remaining notes are on the crystal's structure and ground state.", "A real form can lie above another if it is made at high pressure or temperature. DFT can also misrank two forms, as r²SCAN puts rutile above anatase, and hcp Co above bcc.", "r²SCAN binds monovalent Cu in oxides too weakly against divalent Cu and the metal, by about 0.1 eV for each Cu atom in our test against measurement. So it makes Cu₂O unstable against CuO and Cu, though the real one is stable.", "r²SCAN can choose the wrong magnetic order, or give one to a crystal that really has none."], "caution": "The crystal's structure or ground state is in some doubt; see the notes after the results.", "structure": {"cell": {"a": 6.073, "b": 7.24, "c": 5.356}, "sites": [["Cu", "4a", 0, 0, 0], ["Se", "4c", 0.0453, 0.25, 0.4937], ["O", "4c", 0.068, 0.25, 0.1664], ["O", "8d", 0.2056, 0.0685, 0.5846]], "relaxed_in": "r²SCAN", "starting_structure": "a calculated one from the Materials Project"}, "values": {"infrared_active_lines": 25, "strongest_line_cm-1": 697, "its_intensity_km_per_mol": 850, "total_intensity_km_per_mol": 2787, "highest_polar_longitudinal_frequency_cm-1": 844, "lines": [{"frequency_cm-1": 63, "symmetry": "B1u (∥ c)", "relative_intensity": 2, "raman_active": false, "kinetic_energy": "Cu 46%, Se 32%, O 22%"}, {"frequency_cm-1": 96, "symmetry": "Au", "relative_intensity": null, "raman_active": false, "kinetic_energy": "Cu 69%, O 28%"}, {"frequency_cm-1": 98, "symmetry": "B3u (∥ a)", "relative_intensity": 0, "raman_active": false, "kinetic_energy": "Cu 69%, Se 25%"}, {"frequency_cm-1": 105, "symmetry": "Au", "relative_intensity": null, "raman_active": false, "kinetic_energy": "Se 47%, Cu 36%, O 17%"}, {"frequency_cm-1": 115, "symmetry": "B2u (∥ b)", "relative_intensity": 0, "raman_active": false, "kinetic_energy": "Cu 89%"}, {"frequency_cm-1": 136, "symmetry": "B2u (∥ b)", "relative_intensity": 0, "raman_active": false, "kinetic_energy": "Cu 70%, O 22%"}, {"frequency_cm-1": 141, "symmetry": "B2g", "relative_intensity": null, "raman_active": true, "kinetic_energy": "Se 74%, O 26%"}, {"frequency_cm-1": 144, "symmetry": "Ag", "relative_intensity": null, "raman_active": true, "kinetic_energy": "Se 64%, O 36%"}, {"frequency_cm-1": 154, "symmetry": "Au", "relative_intensity": null, "raman_active": false, "kinetic_energy": "Cu 83%, O 17%"}, {"frequency_cm-1": 157, "symmetry": "B3g", "relative_intensity": null, "raman_active": true, "kinetic_energy": "Se 64%, O 36%"}, {"frequency_cm-1": 160, "symmetry": "B3u (∥ a)", "relative_intensity": 0, "raman_active": false, "kinetic_energy": "Cu 49%, Se 38%"}, {"frequency_cm-1": 162, "symmetry": "B1u (∥ c)", "relative_intensity": 0, "raman_active": false, "kinetic_energy": "Cu 78%, Se 16%"}, {"frequency_cm-1": 167, "symmetry": "B1g", "relative_intensity": null, "raman_active": true, "kinetic_energy": "O 61%, Se 39%"}, {"frequency_cm-1": 179, "symmetry": "Au", "relative_intensity": null, "raman_active": false, "kinetic_energy": "O 54%, Cu 46%"}, {"frequency_cm-1": 180, "symmetry": "Ag", "relative_intensity": null, "raman_active": true, "kinetic_energy": "Se 74%, O 26%"}, {"frequency_cm-1": 191, "symmetry": "B2g", "relative_intensity": null, "raman_active": true, "kinetic_energy": "Se 69%, O 31%"}, {"frequency_cm-1": 201, "symmetry": "B2u (∥ b)", "relative_intensity": 11, "raman_active": false, "kinetic_energy": "O 51%, Cu 43%"}, {"frequency_cm-1": 209, "symmetry": "B1u (∥ c)", "relative_intensity": 0, "raman_active": false, "kinetic_energy": "Cu 38%, O 33%, Se 29%"}, {"frequency_cm-1": 214, "symmetry": "B3u (∥ a)", "relative_intensity": 0, "raman_active": false, "kinetic_energy": "Cu 66%, O 18%, Se 16%"}, {"frequency_cm-1": 215, "symmetry": "Au", "relative_intensity": null, "raman_active": false, "kinetic_energy": "O 47%, Se 29%, Cu 24%"}, {"frequency_cm-1": 216, "symmetry": "B1g", "relative_intensity": null, "raman_active": true, "kinetic_energy": "O 70%, Se 30%"}, {"frequency_cm-1": 224, "symmetry": "B1u (∥ c)", "relative_intensity": 15, "raman_active": false, "kinetic_energy": "Cu 44%, O 43%"}, {"frequency_cm-1": 250, "symmetry": "Ag", "relative_intensity": null, "raman_active": true, "kinetic_energy": "O 84%, Se 16%"}, {"frequency_cm-1": 253, "symmetry": "B3g", "relative_intensity": null, "raman_active": true, "kinetic_energy": "O 93%"}, {"frequency_cm-1": 258, "symmetry": "B2u (∥ b)", "relative_intensity": 0, "raman_active": false, "kinetic_energy": "O 59%, Cu 29%"}, {"frequency_cm-1": 267, "symmetry": "B2g", "relative_intensity": null, "raman_active": true, "kinetic_energy": "O 78%, Se 22%"}, {"frequency_cm-1": 274, "symmetry": "B3u (∥ a)", "relative_intensity": 8, "raman_active": false, "kinetic_energy": "O 64%, Cu 32%"}, {"frequency_cm-1": 322, "symmetry": "B3u (∥ a)", "relative_intensity": 0, "raman_active": false, "kinetic_energy": "O 36%, Se 33%, Cu 31%"}, {"frequency_cm-1": 342, "symmetry": "Ag", "relative_intensity": null, "raman_active": true, "kinetic_energy": "O 83%, Se 17%"}, {"frequency_cm-1": 347, "symmetry": "B1g", "relative_intensity": null, "raman_active": true, "kinetic_energy": "O 85%"}, {"frequency_cm-1": 348, "symmetry": "B1u (∥ c)", "relative_intensity": 4, "raman_active": false, "kinetic_energy": "O 58%, Se 23%, Cu 18%"}, {"frequency_cm-1": 372, "symmetry": "B2g", "relative_intensity": null, "raman_active": true, "kinetic_energy": "O 94%"}, {"frequency_cm-1": 377, "symmetry": "B1u (∥ c)", "relative_intensity": 0, "raman_active": false, "kinetic_energy": "O 51%, Cu 36%"}, {"frequency_cm-1": 377, "symmetry": "B3u (∥ a)", "relative_intensity": 3, "raman_active": false, "kinetic_energy": "O 81%"}, {"frequency_cm-1": 385, "symmetry": "B3g", "relative_intensity": null, "raman_active": true, "kinetic_energy": "O 99%"}, {"frequency_cm-1": 398, "symmetry": "B2u (∥ b)", "relative_intensity": 22, "raman_active": false, "kinetic_energy": "O 59%, Cu 29%"}, {"frequency_cm-1": 412, "symmetry": "Au", "relative_intensity": null, "raman_active": false, "kinetic_energy": "O 58%, Cu 35%"}, {"frequency_cm-1": 425, "symmetry": "B1g", "relative_intensity": null, "raman_active": true, "kinetic_energy": "O 100%"}, {"frequency_cm-1": 429, "symmetry": "B3g", "relative_intensity": null, "raman_active": true, "kinetic_energy": "O 86%"}, {"frequency_cm-1": 455, "symmetry": "Au", "relative_intensity": null, "raman_active": false, "kinetic_energy": "O 93%"}, {"frequency_cm-1": 467, "symmetry": "Ag", "relative_intensity": null, "raman_active": true, "kinetic_energy": "O 96%"}, {"frequency_cm-1": 483, "symmetry": "B1u (∥ c)", "relative_intensity": 13, "raman_active": false, "kinetic_energy": "O 88%"}, {"frequency_cm-1": 485, "symmetry": "B2u (∥ b)", "relative_intensity": 15, "raman_active": false, "kinetic_energy": "O 93%"}, {"frequency_cm-1": 487, "symmetry": "B3u (∥ a)", "relative_intensity": 24, "raman_active": false, "kinetic_energy": "O 84%"}, {"frequency_cm-1": 499, "symmetry": "B2g", "relative_intensity": null, "raman_active": true, "kinetic_energy": "O 94%"}, {"frequency_cm-1": 591, "symmetry": "Ag", "relative_intensity": null, "raman_active": true, "kinetic_energy": "O 83%, Se 17%", "motion": "stretches Se–O"}, {"frequency_cm-1": 602, "symmetry": "B1u (∥ c)", "relative_intensity": 67, "raman_active": false, "kinetic_energy": "O 85%", "motion": "stretches Se–O"}, {"frequency_cm-1": 609, "symmetry": "B3u (∥ a)", "relative_intensity": 5, "raman_active": false, "kinetic_energy": "O 84%, Se 16%", "motion": "stretches Se–O"}, {"frequency_cm-1": 640, "symmetry": "B2g", "relative_intensity": null, "raman_active": true, "kinetic_energy": "O 85%", "motion": "stretches Se–O"}, {"frequency_cm-1": 697, "symmetry": "B2u (∥ b)", "relative_intensity": 100, "raman_active": false, "kinetic_energy": "O 86%", "motion": "stretches Se–O"}, {"frequency_cm-1": 711, "symmetry": "Au", "relative_intensity": null, "raman_active": false, "kinetic_energy": "O 86%", "motion": "stretches Se–O"}, {"frequency_cm-1": 735, "symmetry": "B3g", "relative_intensity": null, "raman_active": true, "kinetic_energy": "O 85%", "motion": "stretches Se–O"}, {"frequency_cm-1": 776, "symmetry": "B1g", "relative_intensity": null, "raman_active": true, "kinetic_energy": "O 84%, Se 16%", "motion": "stretches Se–O"}, {"frequency_cm-1": 782, "symmetry": "Ag", "relative_intensity": null, "raman_active": true, "kinetic_energy": "O 92%", "motion": "stretches Se–O"}, {"frequency_cm-1": 784, "symmetry": "B2g", "relative_intensity": null, "raman_active": true, "kinetic_energy": "O 91%", "motion": "stretches Se–O"}, {"frequency_cm-1": 801, "symmetry": "B3u (∥ a)", "relative_intensity": 34, "raman_active": false, "kinetic_energy": "O 89%", "motion": "stretches Se–O"}, {"frequency_cm-1": 813, "symmetry": "B1u (∥ c)", "relative_intensity": 0, "raman_active": false, "kinetic_energy": "O 89%", "motion": "stretches Se–O"}]}, "ground_state": {"method": "r²SCAN", "program": "dft", "energy_above_hull_meV_per_atom": 16, "magnetic_order": "ferromagnetic"}, "notes_on_the_results": {"notes": ["The Born charges, as means over directions and each element's atoms, are 2.12 for Cu, 3.20 for Se and −1.77 for O. A line's dipole needn't follow from the mean Born charges, since their principal values run from 1.52 to 2.67 for Cu, from 1.79 to 4.07 for Se and from −2.89 to −0.78 for O.", "The remaining notes are on the crystal's structure and ground state.", "The crystal lies 16 meV per atom above another structure of this formula, one from the Materials Project in space group Pbca.", "Without a U, the gap in r²SCAN of a compound with moments on an open d shell can be several times too narrow."]}, "run_times": {"this_property": ["r²SCAN finite-difference Γ-point phonons with their ground state (20 atoms, 96 k-points, spin-polarised): 8.9 min on 16 vCPUs (AMD EPYC).", "r²SCAN single point with Berry-phase polarisation, 18 runs (20 atoms, 210 k-points, spin-polarised): 86 s to 3.6 min each on 16 vCPUs, summing to 52 min.", "HSE06 single point (20 atoms, 36 k-points, spin-polarised): 61 s on 16 vCPUs (AMD EPYC).", "HSE06 DFPT permittivity and Born charges with their ground state (20 atoms, 36 k-points, spin-polarised): 19 min on 32 vCPUs (AMD EPYC).", "Together these used 26 vCPU-hours."]}}